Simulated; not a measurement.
{"formula": "Pr(HF)(BF4)2F", "space_group": "P2_1/m", "property": "band gap under pressure", "method": {"name": "r²SCAN, from cells of slightly less and more volume with the shape and atoms relaxed, at 0 K", "program": "our DFT code", "known_error": "In our tests of r²SCAN on nine mostly stiff crystals without moments, the gap's dE/d ln V was on average 1.0 eV from the measured one and its dE/dP 7 meV per GPa, though a soft crystal's error per GPa can be many times that; none of those tests used our PAW files with 4f in the core."}, "notes": ["With 4f held in the core, the band edges are those of the other electrons, and the real crystal may have a 4f level between them.", "The remaining notes are on the crystal's structure and ground state.", "Pr is calculated as trivalent, with its 4f electrons held in the core, so their moment and levels are left out. Its PAW file is pslibrary's, regenerated with an added f projector that was set by agreement with VASP.", "Pr's filled 4f level can really lie above the anions' bands, and narrow the gap greatly.", "The gap in r²SCAN is usually too narrow, unless a real 4f level lies inside it."], "values": {"gap_slope_with_pressure_meV_per_GPa": 111, "gap_slope_with_log_volume_eV": -4.62, "least_direct_gap_slope_with_log_volume_eV": -4.62, "hydrostatic_bulk_modulus_GPa": 41.6}, "structure": {"cell": {"a": 7.192, "b": 5.928, "c": 8.756, "beta": 112.88}, "sites": [["Pr", "2e", 0.2357, 0.25, 0.1582], ["B", "2e", 0.4219, 0.25, 0.8107], ["B", "2e", 0.739, 0.25, 0.5493], ["H", "2e", 0.9453, 0.25, 0.3636], ["F", "2a", 0, 0, 0], ["F", "2e", 0.2809, 0.25, 0.8868], ["F", "2e", 0.33, 0.25, 0.6428], ["F", "2e", 0.5757, 0.25, 0.3959], ["F", "2e", 0.9192, 0.25, 0.525], ["F", "2e", 0.9522, 0.25, 0.2561], ["F", "4f", 0.2695, 0.5575, 0.3605], ["F", "4f", 0.4527, 0.5573, 0.1322]], "relaxed_in": "r²SCAN", "starting_structure": "a calculated one from the Materials Project"}, "ground_state": {"method": "r²SCAN", "program": "our DFT code", "energy_above_hull_meV_per_atom": 0, "band_gap_eV": 8.52, "magnetic_order_without_4f_moments": "none"}, "notes_on_the_results": {"notes": ["With 2% less and more volume (steps of 0.02 in ln V), and the shape and atoms relaxed, the pressure changes by +0.87 and −0.79 GPa, which is a bulk modulus of 41.6 GPa. Each 1% of volume changes a by 0.48%, b by 0.20% and c by 0.34%, and the angles too.", "The r²SCAN gap changes by +92 meV when squeezed and by −93 meV when stretched, so dE/d ln V is −4.62 eV and dE/dP is 111.0 meV per GPa.", "The gap stays direct, so the least direct gap has nearly the same slope."]}, "run_times": {"this_property": ["Our DFT code, r²SCAN relaxation in a fixed cell, 7 runs (28 atoms, 144 k-points): from 16 s (2 steps) to 39 s (6 steps) on 16 vCPUs (AMD EPYC), summing to 3.3 min.", "Our DFT code, r²SCAN single point with band energies, 3 runs (28 atoms, 30 k-points, bands at 51 k-points): 8 to 12 s each on 16 vCPUs (AMD EPYC), summing to 31 s.", "Together these used 62 vCPU-minutes."]}}